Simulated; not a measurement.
{"step": "Rh(Cp)* + H* → Rh* + CpH*", "abbreviations": {"CpH": "cyclopentadiene, C5H6", "Cp": "cyclopentadienyl, C5H5"}, "face": "RhAl(110)", "about": "Part of a network of reactions for the thermal atomic layer deposition of RhAl on itself. The slab was cut from the crystal at rev-vdW-DF2's lattice (a = 2.990 Å), and is 6.4 Å thick, with its lowest 50% of atoms held and Al and Rh outermost. In rev-vdW-DF2 it had the lowest surface energy of 8 endings of 5 low-index faces that aren't polar, each in its smallest cell, at chemical potentials midway between those of the film's equilibria with its two neighbouring solids. In rev-vdW-DF2's tests of this slab with Cl, CO and an adatom, a finer k-mesh than the energies' moved an energy of adsorption by up to 0.04 eV (2.3%), a wider cell (where the site was the same) by 0.009 eV (0.5%), and more held layers by 0.06 eV (3.7%), where the percentages are of those energies' mean size.", "method": "Plane-wave PAW DFT in our DFT code. rev-vdW-DF2 made the structures and vibrations, from starts that learned potentials proposed, and r²SCAN+rVV10, optB88-vdW and RPBE are single points on those structures. optB88-vdW is close kin to rev-vdW-DF2, so their agreement shows little, and RPBE has no dispersion, so it binds large fragments too weakly. A star marks what is adsorbed. Each fragment is alone in its cell on a clean face, where a film that grows is crowded and rough. Energies are electronic, with no zero-point energy unless they say so. The slab is Al32Rh32, with its lowest 32 atoms held, in a cell of 1.01 nm² by 22.5 Å, with a dipole correction. Its k-mesh is 2×2 shifted for structures and 3×3 for energies, which are extrapolated from a Gaussian smearing of 0.2 eV. Each energy had a search for lower electronic states. rev-vdW-DF2's also tested for a magnet, and the other methods have spin only where it found one. Wavenumbers are with the slab held still, so by the reduced mass the stretch of a bond to one of its atoms is too low, by up to about half where that atom is much the lighter. Reactants and products are each at their lowest found, and apart, from runs that aren't among those timed here. Atoms count as bonded within 1.22 times the sum of their covalent radii plus 0.1 Å, and hollows of different stacking aren't told apart.", "search": "The learned potential PET-MAD began 64 scans, and refined the lowest. Another learned potential climbed from 32 copies of the lowest tops. DFT tried 2 of the lowest paths, and a lower one may exist. Moves between sites and conformers are taken to be faster than the step. One calculator jumped between all these structures, which is the likely cause of any warning on its trajectory's energy.", "known_errors": ["Against 15 barriers of small molecules on Ru, Rh, Ir and NiAl, derived from measurements (three are those of functionals that match molecular beams, one of them RPBE), the mean absolute error was 0.41 eV (46% of the mean size) in rev-vdW-DF2, 0.50 (55%) in r²SCAN+rVV10, 0.35 (39%) in optB88-vdW and 0.16 (18%) in RPBE. On average rev-vdW-DF2 put the 7 from the gas 0.56 eV (77%) too low, the 5 splittings on the surface 0.29 eV (31%) too low and the 3 recombinations 0.28 eV (22%) too high. In rev-vdW-DF2, 29 differences between them of over 0.2 eV (0.87 on average) were 58% off, and 86% had the right sign. So rev-vdW-DF2 missed our pass mark (0.2 eV and 25%, with differences under 50% off and 85% right in sign). RPBE met it. Trends between faces are barely tested. No measured case had a halogen, a precursor or a large ligand, or was on Mo or a silicide.", "In all 26 whole reactions that were checked against tabulated enthalpies (of metal halides, carbonyls and RuO₄), all four methods put the way from the gaseous precursor to the film too far uphill, by a mean 1.6 to 1.9 eV a molecule (47% to 57% of the mean size). Their spread doesn't show this error, and how it's shared among the steps is unknown.", "A random 162 steps were searched again on PET-MAD alone, about three times as hard and from another seed. In rev-vdW-DF2 its top was over 0.1 eV lower (about 14% of a typical barrier) in 24, and that much higher in 11. Only 10 of the lower ones were converged saddles that lead to the products, and those were at most 0.5 eV lower.", "As a test of the program alone, VASP made r²SCAN+rVV10 single points on the same structures for 1099 steps of smaller fragments without spin. Its barriers differed from our DFT code's by a mean 0.004 eV (0.6% of their mean size), and by at most 0.03."], "outcome": "The top is a saddle that was converged on DFT's forces, with a negative curvature along its mode. DFT relaxations from its two sides gave the structures before and after it. Those could stop at 0.05 eV/Å, so either may be a shelf and no true minimum. It's the highest point of a path of several stages, not all of which DFT followed.", "top_above_the_reactants_eV": {"rev-vdW-DF2": 1.9, "r²SCAN+rVV10": 2.04, "optB88-vdW": 1.76, "RPBE": 1.95, "range": "0.28 eV, 15% of their mean size (0.28 eV without RPBE)"}, "reaction_energy_eV": {"rev-vdW-DF2": 0.78, "r²SCAN+rVV10": 0.84, "optB88-vdW": 0.81, "RPBE": 1.08, "range": "0.30 eV, 34% of their mean size (0.06 eV without RPBE)", "signs": "agree"}, "rates": {"about": "By transition-state theory, at kT/h over the highest in free energy of the top and the two sides, with no tunnelling, diffusion or count of equivalent paths. Where two fragments meet, a constant is per site, and is to be multiplied by both coverages. The adsorbate's atoms vibrate harmonically on a rigid slab, with imaginary modes and those under 50 cm⁻¹ raised to that, which understates the entropy of what is loosely bound.", "°C": [200, 300, 400], "forward": {"rev-vdW-DF2_zero_point_change_to_the_top_eV": 0.04, "rev-vdW-DF2_prefactor_over_the_top_at_300_°C_per_s": "1.1e+13", "log10_rate_constant_per_s": {"rev-vdW-DF2": [-7.6, -4.0, -1.4], "r²SCAN+rVV10": [-9.2, -5.3, -2.5], "optB88-vdW": [-6.1, -2.8, -0.4], "RPBE": [-8.2, -4.4, -1.8], "range": [3.1, 2.5, 2.1], "range_without_RPBE": [3.1, 2.5, 2.1]}}, "backward": {"rev-vdW-DF2_zero_point_change_to_the_top_eV": -0.09, "rev-vdW-DF2_prefactor_over_the_top_at_300_°C_per_s": "1.5e+14", "log10_rate_constant_per_s": {"rev-vdW-DF2": [3.2, 5.2, 6.6], "r²SCAN+rVV10": [2.3, 4.5, 6.0], "optB88-vdW": [5.0, 6.7, 7.9], "RPBE": [5.8, 7.3, 8.4], "range": [3.5, 2.8, 2.4], "range_without_RPBE": [2.7, 2.2, 1.9]}}}, "in_rev-vdW-DF2": {"apart": {"Rh(Cp)*": "Rh to 2 Al and 2 Rh", "H*": "H to 1 Al and 2 Rh", "Rh*": "Rh to 2 Al and 2 Rh", "CpH*": "C to 1 Rh (×4)"}, "along_the_path": {"before": {"eV_against_the_top_on_the_structures_mesh": -1.48, "parting_Rh1–C2_Å": 2.25, "forming_C10–H12_Å": 1.1, "bonded": "Rh to 2 Al and 2 Rh"}, "top": {"eV_against_the_top_on_the_structures_mesh": 0.0, "parting_Rh1–C2_Å": 3.56, "forming_C10–H12_Å": 1.15, "bonded": "Rh to 2 Al and 2 Rh"}, "after": {"eV_against_the_top_on_the_structures_mesh": -0.55, "parting_Rh1–C2_Å": 4.64, "forming_C10–H12_Å": 1.12, "bonded": "Rh to 2 Al and 2 Rh; C to 1 Rh (×2)"}}, "at_the_top": {"bonds_to_the_slab_Å": {"Rh1–Al(s)": [2.32, 2.33], "Rh1–Rh(s)": [2.77, 2.78]}, "own_bonds_Å": {"C2–C4": 1.36, "C4–C6": 1.45, "C6–C8": 1.38, "C2–C10": 1.48, "C8–C10": 1.51, "C10–H12": 1.15}, "bader_charge_e": -1.07, "bader_charges_e": {"Rh1": -1.03, "C2": -0.04, "C4": -0.03, "C6": -0.09, "C8": -0.14, "C10": -0.01}, "work_function_eV": {"clean": 5.05, "with_it": 4.14}, "d_band_centre_of_the_bonded_atoms_when_clean_eV": -1.61, "largest_move_of_a_slab_atom_Å": 0.13, "wavenumbers_cm-1": "20 47 57 70 87 107 137 178 183 321 511 658 687 773 797 831 857 902 913 951 1023 1027 1043 1084 1208 1262 1286 1357 1406 1519 2339 2886 2953 3100 3106 3130", "structure_Å": "Rh1 0.00 0.00 1.62; C2 0.99 2.92 3.40; H3 0.36 2.13 3.81; C4 2.36 2.93 3.36; H5 3.02 2.15 3.72; C6 2.80 4.15 2.73; H7 3.85 4.46 2.64; C8 1.71 4.90 2.34; H9 1.72 5.99 2.13; C10 0.47 4.14 2.74; H11 -0.24 4.73 3.33; H12 -0.17 3.83 1.83; Al(s) 0.93 1.29 -0.06; Al(s) -0.93 -1.34 -0.04; Rh(s) -1.75 1.21 -0.15; Rh(s) 1.74 -1.24 -0.15"}}, "doubts": ["Some of these results are doubtful; see the notes after them."], "notes_on_the_results": {"doubts": ["On a rigid slab the saddle has no imaginary mode, so its lowest one is left out of the rates."]}, "run_times": ["a search for a fragment's poses with the learned potential PET-MAD (75 atoms): 261 s on 16 vCPUs (AMD EPYC).", "a search for a step's saddles with the learned potential PET-MAD (76 atoms): 3,105 s on 16 vCPUs (Intel Xeon).", "rev-vdW-DF2 search for a saddle and its ends in our DFT code, with the learned potential PET-MAD choosing the steps, 2 runs (76 atoms): 564 to 1,619 s each on 16 vCPUs (AMD EPYC, Intel Xeon).", "rev-vdW-DF2 relaxation of a slab in our DFT code (64 atoms): 21 s on 16 vCPUs (AMD EPYC).", "rev-vdW-DF2 single point on a slab in our DFT code, with a search for lower electronic states, 3 runs (64 to 76 atoms): 12 to 156 s each on 16 vCPUs (AMD EPYC).", "r²SCAN+rVV10 single point on a slab in our DFT code, with a search for lower electronic states, 2 runs (64 to 76 atoms): 55 to 323 s each on 16 vCPUs (AMD EPYC, Intel Xeon).", "optB88-vdW single point on a slab in our DFT code, with a search for lower electronic states, 2 runs (64 to 76 atoms): 19 to 35 s each on 16 vCPUs (AMD EPYC).", "RPBE single point on a slab in our DFT code, with a search for lower electronic states, 2 runs (64 to 76 atoms): 16 to 71 s each on 16 vCPUs (AMD EPYC, Intel Xeon).", "searches for saddles and their ends with a learned potential, and not DFT (76 atoms): 8 s on one shared H100.", "rev-vdW-DF2 force constants of an adsorbate by finite differences in our DFT code, 2 runs (76 atoms): 420 to 2,680 s each on 16 vCPUs (Intel Xeon)."]}